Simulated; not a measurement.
{"property": "adsorption energy", "adsorbate": "Ti(OMe)4", "adsorbate_name": "tetramethoxotitanium", "adsorbate_formula": "C4H12O4Ti", "surface": "bare Rh(111)", "series": ["Adsorption of compounds of Ti on bare Rh(111), changing the ligands", "Adsorption of Ti(OMe)4 on the close-packed faces of bare metals, changing the metal"], "definition": "The energy of the slab with one adsorbate, less those of the relaxed clean slab and the free adsorbate, so that a negative one means binding. It has no zero-point, thermal or spin–orbit term.", "method": "Plane-wave PAW DFT, with a dipole correction and Gaussian smearing of 0.2 eV, extrapolated to none. r²SCAN+rVV10 relaxed the slabs at a cutoff of 570 eV with a shifted 2×2 mesh, and their energies are single points with a Γ-centred 3×3 mesh. rev-vdW-DF2 and vdW-DF2 each relaxed the lowest structure and its references again, with no search of its own (so a looser form may be lower in it) and with the slab scaled to its own lattice, at 510 eV (570 for vdW-DF2). The free adsorbate is in a box, at Γ with 0.01 eV of smearing, relaxed from a conformer that the learned potential OrbMol chose. The DFT code's cutoffs are the middle of a smooth edge, and its single points have its search for lower electronic states. The slab's runs have no spin, though r²SCAN+rVV10 would lower the clean one's free energy at this smearing by 0.10 eV by making it magnetic, which is probably an artefact.", "slab": "The slab was cut from the bulk crystal, with 4 atomic layers. The lowest 2 are held at the bulk's places. Its cell has 64 Rh, and one adsorbate on one side, which is 1.01 per nm².", "search": "The learned potential PET-MAD with D3 and another learned potential proposed poses from 240 starts and 48 further moves. DFT took a few steps in 10 trials, and went on to relax 3. The search was for the whole molecule, and didn't look for its reactions, whose products may lie much lower. Starts were put in contact, so a barrier may lie between the gas and a structure here.", "known_errors": "Against 16 measured energies of NH₃ and small organic molecules on Cu, Ag, Au and Pt, r²SCAN+rVV10 failed our check. It missed them by 0.22 eV on average (31% of their mean), always binding too strongly, and changes between like cases by 0.22 eV (42%). The other methods' errors in the energies were 11% in rev-vdW-DF2, 34% in vdW-DF2 and 55% in RPBE (4 cases). None of those adsorbates had Ti. Against the RPA on its own structures, on Cu, Ru, Mo and TiN, r²SCAN+rVV10 bound molecules more strongly by 0.42 eV on average (44%, in 38 cases), and atoms and radicals by 0.45 eV (12%, in 17). rev-vdW-DF2 did so by 21% and 13%. In 70 random cases, two searches that were at least as thorough as this one differed by over 0.05 eV in five (by up to 1.2 eV, or about 50%), and in a sixth only one of them found a minimum with the molecule whole. So a lower structure is missed in a few per cent or more. In 25 cases, 1.3 to 2 times the area moved the energy by 0.02 eV on average (1%), and 0.19 at most. On ten metallic faces two more held layers moved CO's and O's energies by 0.06 eV on average (2%), and by 0.13 at most.", "notes": ["The energies count from a single molecule, but its vapour can be largely dimers or larger clusters, from which it would bind less strongly."], "adsorption_energy_eV": {"r²SCAN+rVV10": -2.54, "rev-vdW-DF2": -1.94, "vdW-DF2": -1.17}, "agreement": "The 3 functionals agree on the sign. They span 1.37 eV, or 54% of r²SCAN+rVV10's value.", "log10_of_the_desorption_rate_per_s": {"about": "Only an estimate, which takes the binding energy for the barrier. Its prefactor of 1e16 per second is assumed, and could be off by two or three powers of ten. Each 0.1 eV of error in the energy is about another, and r²SCAN+rVV10 mostly binds too strongly, so the true rate is probably higher, and may lie outside the range. A reaction may come first.", "150 °C": {"r²SCAN+rVV10": -14, "range_over_the_functionals": [-14, 2]}, "300 °C": {"r²SCAN+rVV10": -6, "range_over_the_functionals": [-6, 6]}}, "in_r²SCAN+rVV10": {"geometry": {"about": "A bond here is a distance within 0.4 Å of the sum of two covalent radii, or 0.3 Å with H.", "binding": "Its Ti is bonded to 1 Rh of the surface; 3 of its O are each bonded to 1 Rh of the surface.", "bonds_to_the_surface": {"adsorbate Ti (which had bonds to 4 O) to surface Rh": {"ang": [2.37], "bond_index_ICOBI": [0.84]}, "adsorbate O (which had bonds to 1 C and 1 Ti) to surface Rh": {"ang": [2.08, 2.11, 2.11], "bond_index_ICOBI": [0.32, 0.31, 0.29]}}, "height_of_its_lowest_O_over_the_outermost_Rh_ang": 2.11, "its_most_changed_bonds_free_and_adsorbed_ang": {"Ti–O": [[1.804, 2.009], [1.804, 2.005], [1.804, 1.951], [1.804, 1.809]], "C–O": [[1.401, 1.416], [1.401, 1.414], [1.401, 1.412], [1.401, 1.407]]}, "largest_move_in_the_slab_but_for_H_ang": {"Rh": 0.12}, "shortest_distance_to_its_periodic_images_ang": 3.69}, "parts_of_the_energy_eV": {"straining_the_slab": 0.2, "straining_the_adsorbate": 2.61, "between_its_periodic_images_without_the_slab": -0.02, "joining_the_two_in_those_shapes": -5.33}, "rVV10's_term_within_the_whole_eV": -1.01, "bader_charges_e": {"net_on_the_adsorbate's_atoms": -0.16, "at_its_closest_bonds_before_and_after": {"adsorbate Ti (which had bonds to 4 O)": [2.26, 2.06], "adsorbate O (which had bonds to 1 C and 1 Ti)": [-1.17, -1.12], "surface Rh": [-0.06, -0.33]}}, "dipole_of_the_free_adsorbate_debye": 0.04, "work_function_clean_and_covered_eV": [5.23, 4.18], "d_band_centre_of_the_clean_site_from_the_fermi_level_eV": {"Rh": -1.91}, "other_relaxed_structures": [{"binding": "3 of its O are each bonded to 1 Rh of the surface.", "closest_bonds": ["adsorbate O (which had bonds to 1 C and 1 Ti) to surface Rh, 2.13 Å", "adsorbate O (which had bonds to 1 C and 1 Ti) to surface Rh, 2.13 Å"], "energy_from_the_same_zero_eV": -2.37}], "structure": {"about": "In Å, from the slab's nearest atom, with z along the outward normal.", "cell_ang": [[10.714, 0.0, 0.0], [-5.357, 9.279, 0.0], [0.0, 0.0, 30.0]], "adsorbate": ["Ti -0.43 -2.35 2.08", "C 2.44 -3.14 2.77", "O 1.52 -2.32 2.09", "H 2.35 -4.19 2.46", "H 3.46 -2.79 2.57", "H 2.25 -3.08 3.85", "C -2.84 -1.65 3.65", "O -1.62 -2.31 3.44", "H -3.65 -2.15 3.11", "H -2.79 -0.61 3.30", "H -3.08 -1.65 4.72", "C 0.47 0.44 2.95", "O -0.26 -0.35 2.03", "H 1.54 0.28 2.84", "H 0.16 0.17 3.97", "H 0.24 1.50 2.79", "C -1.02 -5.24 2.84", "O -0.21 -4.34 2.10", "H -0.64 -6.26 2.70", "H -2.06 -5.20 2.50", "H -0.98 -4.97 3.90"], "nearest_atoms_of_the_slab": ["Rh 0.00 0.00 0.00", "Rh -0.01 -4.65 0.03", "Rh 1.45 -2.35 -0.02", "Rh -1.39 -2.33 -0.08", "Rh 2.71 -4.68 -0.10", "Rh -2.70 -4.65 -0.09", "Rh 4.07 -2.32 -0.10", "Rh -1.33 -6.98 -0.10", "Rh 2.72 0.00 -0.10", "Rh 1.35 2.31 -0.10", "Rh -4.01 -2.32 -0.09", "Rh -2.69 -0.01 -0.10", "Rh -1.33 2.32 -0.10", "Rh 1.35 -6.97 -0.09", "Rh 5.37 -4.65 -0.10"]}}, "as_the_other_functionals_relaxed_it": {"rev-vdW-DF2": {"lattice_longer_by_percent": 0.6, "bond_from_its_Ti_to_Rh_ang": 2.4}, "vdW-DF2": {"lattice_longer_by_percent": 4.3, "bond_from_its_Ti_to_Rh_ang": 2.48}}, "orbital_levels_from_the_vacuum_eV": {"about": "An empty level within 1.2 eV of the vacuum is left out.", "r²SCAN+rVV10": {"free_adsorbate": {"highest_filled": -6.44, "lowest_empty": -1.54}}}, "runs_below": "They are those on the slab with its adsorbate, and any that ran out of memory. The references' had like inputs, and are left out with their warnings. The first steps were stopped after six on purpose, which the DFT code can call a failure.", "run_times": ["run in the DFT code that needed more memory, 2 runs: 54 to 708 s each on 8 vCPUs (AMD EPYC, Intel Xeon).", "relaxations with a learned potential, and not DFT (85 atoms): 34 s on one shared H100.", "search for poses with the learned potential PET-MAD-S 1.6.0 and D3 (85 atoms): 914 s on 16 vCPUs (Intel Xeon).", "r²SCAN+rVV10 first steps from several poses in the DFT code, 3 runs (85 atoms): 469 to 3,076 s each on 8 vCPUs (AMD EPYC, Intel Xeon).", "r²SCAN+rVV10 relaxation, 3 runs (85 atoms): 128 to 1,045 s each on 8 vCPUs (AMD EPYC, Intel Xeon).", "r²SCAN+rVV10 single point (85 atoms): 455 s on 16 vCPUs (AMD EPYC).", "r²SCAN+rVV10 single point, 2 runs (85 atoms): 527 to 748 s each on 8 vCPUs (AMD EPYC).", "rev-vdW-DF2 relaxation (85 atoms): 306 s on 8 vCPUs (AMD EPYC).", "rev-vdW-DF2 single point (85 atoms): 143 s on 8 vCPUs (Intel Xeon).", "vdW-DF2 relaxation (85 atoms): 474 s on 8 vCPUs (AMD EPYC).", "vdW-DF2 single point (85 atoms): 104 s on 16 vCPUs (AMD EPYC)."]}